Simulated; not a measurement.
{"formula": "CsK3ZnBi2", "space_group": "P6_3/mmc", "property": "effective masses", "method": {"name": "r²SCAN+rVV10 without spin–orbit coupling or phonons, as the bare bands' conductivity masses, averaged over each edge's carriers at 300 K", "program": "The DFT code and BoltzTraP2 26.3.1"}, "notes": ["A carrier's mass is the harmonic mean over directions.", "The distance to the next band is the least at one k-point, among the states within 0.1 eV of the edge.", "Spin–orbit coupling on its heavy atoms can change the masses markedly.", "The remaining notes are on the crystal's structure and ground state.", "The ground state's two gaps alone don't show whether spin–orbit coupling has inverted the bands.", "Without spin–orbit coupling, the gap in r²SCAN+rVV10 of a compound of Pb, Bi or Po can be far wider than the real one, as it is in PbTe and Bi₂Te₃.", "With spin–orbit coupling a gap in r²SCAN+rVV10 is usually too narrow, unless the bands are inverted, so it needn't be nearer the real one than the gap without."], "caution": "Some of these results are doubtful; see the notes after them.", "values": {"electron_mass_mₑ": 0.18, "electron_masses_by_direction_mₑ": {"in the ab plane": 0.21, "along c": 0.15}, "electron_density_of_states_mass_mₑ": 0.18, "effective_density_of_conduction_states_at_300_K_per_cm3": 1.9e+18, "conduction_bottom_at": "Γ", "distance_to_the_next_conduction_band_eV": 0.87, "hole_mass_mₑ": 1.6, "hole_masses_by_direction_mₑ": {"in the ab plane": 18, "along c": 0.56}, "hole_density_of_states_mass_mₑ": 5.3, "effective_density_of_valence_states_at_300_K_per_cm3": 3.1e+20, "valence_top_at": "K", "distance_to_the_next_valence_band_eV": 0.0}, "structure": {"cell": {"a": 6.214, "c": 17.631}, "sites": [["Cs", "2b", 0, 0, 0.25], ["K", "2a", 0, 0, 0], ["K", "4f", "1/3", "2/3", 0.5978], ["Zn", "2c", "1/3", "2/3", 0.25], ["Bi", "4f", "1/3", "2/3", 0.105]], "relaxed_in": "r²SCAN+rVV10", "starting_structure": "a calculated one, made by putting other elements into a structure from the Materials Project or the Crystallography Open Database and relaxing it with the learned potential PET-OMat"}, "ground_state": {"method": "r²SCAN+rVV10", "program": "dft", "energy_above_hull_meV_per_atom": 0, "magnetic_order": "none"}, "notes_on_the_results": {"notes": ["Spin–orbit coupling may invert these bands, which would make these masses false.", "With spin–orbit coupling the valence top is at Γ, so the holes' masses may differ from these."], "on_the_method": {"known_error": "Spin–orbit coupling takes much of this crystal's gap, so these masses can be far off, which our tests don't cover."}}, "run_times": {"this_property": ["r²SCAN+rVV10 single point with band energies, 6 runs (14 atoms, 50 k-points): from 6 s (bands at 16 k-points) to 25 s (bands at 320 k-points) on 16 vCPUs (AMD EPYC), summing to 1.7 min.", "BoltzTraP2, band interpolation and Boltzmann transport (14 atoms, 6 bands, 590 irreducible k-points): 16 s on 4 vCPUs (Intel Xeon).", "Together these used 28 vCPU-minutes."]}}